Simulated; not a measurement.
{"formula": "CrSiS3", "space_group": "R-3", "property": "one free layer's structure and bands, and the energy to peel it off the crystal", "method": {"name": "r²SCAN+rVV10, with HSE06 for the gap that is marked so", "program": "dft", "known_error": "Layers with moments or a Hubbard U are all but untested against measurement, and in our tests of r²SCAN+rVV10 on others its exfoliation energies lay within the wide scatter of measurements for three crystals and 35% under the one measurement for a fourth, the gaps of 11 monolayers were on average a fifth narrower than tunnelling spectra give on a substrate (which itself narrows them), and the ionisation energies of three dichalcogenides were within 0.15 eV of the usual values on a substrate, so that with the narrow gaps their affinities came out 0.4 to 0.6 eV too large, while wide-gap BN's ionisation energy was 1.5 eV too small. Those tests were all without HSE06."}, "notes": ["The layer's values leave out spin–orbit coupling.", "The free layer keeps the order of spins that it has within the crystal, and no other was tried.", "The shortest contact between the crystal's layers is S–S.", "The layer was relaxed with about 14 Å of vacuum between its images, keeping its symmetry, and wasn't tested for distortions or unstable vibrations. Its cell is converged to about 0.3% by its stress, with any steps made between relaxations in fixed cells.", "The space group and the ground state are the bulk crystal's, as are the sizes of the errors in the later notes, though their warnings about the method hold for the layer too.", "The remaining notes are on the crystal's structure and ground state.", "Without a U, the gap in r²SCAN+rVV10 of a compound with moments on an open d shell can be several times too narrow.", "r²SCAN+rVV10 can choose the wrong magnetic order, or give one to a crystal that really has none."], "caution": "Some of these results are doubtful; see the notes after them.", "structure": {"free_layer": {"layer_group_in_its_standard_setting": "p-31m", "cell": {"a": 5.884, "b": 5.884, "gamma": 120.0}, "columns": ["element", "x", "y", "height_Å", "moment_within_its_sphere_μB"], "atoms": [["Cr", 0.3333, 0.6667, 0.0, -2.76], ["Cr", 0.6667, 0.3333, 0.0, 2.76], ["Si", 0.0, 0.0, -1.101, 0.0], ["Si", 0.0, 0.0, 1.101, 0.0], ["S", 0.0, 0.3552, -1.554, 0.0], ["S", 0.3552, 0.0, -1.554, 0.0], ["S", 0.6448, 0.6448, -1.554, 0.0], ["S", 0.0, 0.6448, 1.554, 0.0], ["S", 0.3552, 0.3552, 1.554, 0.0], ["S", 0.6448, 0.0, 1.554, 0.0]], "relaxed_in": "r²SCAN+rVV10"}, "bulk_crystal": {"cell": {"a": 5.894, "c": 18.845}, "sites": [["Cr", "6c", 0, 0, 0.1663], ["Si", "6c", 0, 0, 0.4414], ["S", "18f", 0.0014, 0.356, 0.4179]], "relaxed_in": "r²SCAN+rVV10", "starting_structure": "a guess, made by putting other elements into another crystal's structure, and relaxing or resizing it with learned potentials"}}, "values": {"exfoliation_energy_meV_per_Å2": 19.4, "exfoliation_energy_meV_per_atom": 58, "layer_band_gap_eV": 1.85, "layer_gap_is_direct": false, "layer_least_direct_gap_eV": 1.95, "layer_valence_top_at": "K", "layer_conduction_bottom_at": "a point 0.5 of the way from Γ to K", "layer_band_gap_hse06_eV": 2.61, "layer_ionisation_energy_eV": 6.32, "layer_electron_affinity_eV": 4.47, "layer_magnetic_order": "antiferromagnetic", "layer_thickness_between_outermost_nuclei_Å": 3.11, "layer_strain_when_freed_percent": -0.2, "layer_spacing_in_the_crystal_Å": 6.28, "shortest_contact_between_layers_Å": 3.71}, "ground_state": {"method": "r²SCAN+rVV10", "program": "dft", "energy_above_hull_meV_per_atom": 25, "magnetic_order": "antiferromagnetic"}, "notes_on_the_results": {"notes": ["Where the edges lie is less sure than the gap, since other valleys may come close.", "In HSE06, by the DFT code, at the same positions and without spin–orbit coupling, the layer's gap is 2.61 eV. The crystal's gap in HSE06 is 2.49 eV."]}, "run_times": {"this_property": ["r²SCAN+rVV10 single point, 6 runs (10 atoms, spin-polarised): from 13 s to 32 s (both of those: 80 k-points) on 4 vCPUs (AMD EPYC), summing to 2.0 min.", "r²SCAN+rVV10 single point, 2 runs (10 atoms, 80 k-points, spin-polarised): 9 to 11 s each on 16 vCPUs (AMD EPYC).", "r²SCAN+rVV10 relaxation in a fixed cell, 3 runs (10 atoms, 16 k-points, spin-polarised, cell with vacuum, 5 steps): 9 to 12 s each on 16 vCPUs (AMD EPYC), summing to 31 s.", "r²SCAN+rVV10 single point with band energies, 3 runs (10 atoms, 16 k-points, spin-polarised, cell with vacuum): from 14 s (bands at 18 k-points) to 18 s (bands at 22 k-points) on 16 vCPUs (AMD EPYC), summing to 49 s.", "HSE06 single point with band energies, 2 runs (10 atoms, spin-polarised): 51 s (12 k-points, bands at 4 k-points, cell with vacuum) and 77 s (50 k-points, bands at 6 k-points) on 16 vCPUs (AMD EPYC).", "Together these used 69 vCPU-minutes."]}}